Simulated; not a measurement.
{"formula": "Bi12SnO20", "space_group": "I23", "property": "Seebeck coefficient against doping and temperature", "of": {"carriers": "holes"}, "method": {"name": "Boltzmann equation at a constant relaxation time, on r²SCAN's bands with spin–orbit coupling", "program": "The DFT code and BoltzTraP2 26.3.1"}, "notes": ["BoltzTraP2 interpolated the bands from 55 k-points that symmetry leaves distinct, and misses further points near the edges by about 2 meV.", "Each mass is that of one parabolic band with as many holes and the same conductivity or Seebeck coefficient.", "While one sign of carrier conducts, the coefficient depends on how the relaxation time changes with energy, and not on its length. The second set of values has scattering in proportion to the density of states, which in doped crystals missed measurements by more, nearly always falling short, and sometimes had the wrong sign.", "The highest power factor is sought among the dopings of 10¹⁷ to 10²¹ per cm³ that give the coefficient the carriers' own sign, and leave the Fermi level within 0.5 eV of the gap.", "Doping only moves the Fermi level in the static crystal's bands, which is crude at 10²¹ per cm³. Phonon drag and polarons are left out, and whether the crystal can be so doped or so heated isn't calculated.", "The remaining notes are on the crystal's structure and ground state.", "With spin–orbit coupling a gap in r²SCAN is usually too narrow, so it needn't be nearer the real one than the gap without."], "caution": "Some of these results are doubtful; see the notes after them.", "structure": {"cell": {"a": 10.26}, "sites": [["Bi", "24f", 0.0153, 0.1767, 0.3198], ["Sn", "2a", 0, 0, 0], ["O", "8c", 0.1888, 0.1888, 0.1888], ["O", "8c", 0.3894, 0.3894, 0.3894], ["O", "24f", 0.0119, 0.3661, 0.7455]], "relaxed_in": "r²SCAN", "starting_structure": "a calculated one from the Materials Cloud three-dimensional crystals database, as copied in the data set Massive Atomic Diversity"}, "values": {"net_doping_per_cm3": [1e+18, 1e+19, 1e+20, 1e+21], "seebeck_coefficient_microvolt_per_K": {"300 K": [612, 415, 224, 78], "600 K": [711, 513, 318, 142], "900 K": [766, 568, 370, 181]}, "seebeck_coefficient_with_scattering_by_density_of_states_microvolt_per_K": {"300 K": [547, 350, 164, 13], "600 K": [639, 441, 245, 65], "900 K": [696, 498, 301, 111]}, "conductivity_over_relaxation_time_1e18_per_ohm_m_s": {"300 K": [0.02, 0.2, 1.9, 15], "600 K": [0.015, 0.14, 1.4, 11], "900 K": [0.01, 0.1, 0.99, 8.5]}, "fermi_level_below_the_valence_band_top_eV": {"300 K": [-0.12, -0.06, 0.01, 0.12], "600 K": [-0.31, -0.19, -0.06, 0.08], "900 K": [-0.52, -0.35, -0.17, 0.03]}, "conductivity_mass_in_electron_masses": {"300 K": [1.4, 1.4, 1.5, 1.9], "600 K": [1.9, 1.9, 2.0, 2.5], "900 K": [2.8, 2.8, 2.8, 3.3]}, "seebeck_mass_in_electron_masses": {"300 K": [2.5, 2.5, 2.5, 2.7], "600 K": [2.7, 2.7, 2.7, 2.8], "900 K": [2.8, 2.8, 2.8, 2.7]}, "highest_power_factor_over_relaxation_time_1e10_W_per_m_K2_s": {"300 K": 11, "600 K": 23, "900 K": 28}, "doping_at_that_power_factor_per_cm3": {"300 K": 3e+20, "600 K": 7e+20, "900 K": 1e+21}, "seebeck_coefficient_at_that_power_factor_microvolt_per_K": {"300 K": 149, "600 K": 168, "900 K": 184}, "gap_of_these_bands_eV": 2.57}, "ground_state": {"method": "r²SCAN", "program": "dft", "energy_above_hull_meV_per_atom": 16, "magnetic_order": "none"}, "notes_on_the_results": {"notes": ["The bands have a gap of 2.57 eV, against a gap of 2.85 eV without spin–orbit coupling.", "Within 0.3 eV of their top, the valence bands have maxima at Γ (one valley, shared by 3 bands), at a point near k = (0.2, 0.03, 0) (one valley, 0.17 eV lower) and at Γ (one valley, 0.25 eV lower). Here k is in the reciprocal axes of the conventional cell. Valleys with a barrier of under 15 meV between them count as one.", "The remaining notes are on the crystal's structure and ground state.", "The ground state's band edges weren't searched for again with spin–orbit coupling, so its gap with that may be too wide.", "Without spin–orbit coupling, a wide gap in r²SCAN of an oxide of Bi is typically within about 10% of the measured edge of absorption."], "on_the_method": {"known_error": "In our only tests with gaps over 1 eV in r²SCAN, on three oxides and TiCoSb, whose gaps reach 2.2 eV, it fell short of all 14 measured coefficients, typically by a third."}}, "run_times": {"this_property": ["r²SCAN+SOC single point with band energies, 3 runs (33 atoms, 3×3×3 k-mesh): from 41 s (bands at 4 k-points) to 3.9 min (bands at 76 k-points) on 16 vCPUs (AMD EPYC), summing to 5.3 min.", "BoltzTraP2, band interpolation and Boltzmann transport (33 atoms, 38 bands, 55 irreducible k-points): 6 s on 4 vCPUs (AMD EPYC).", "BoltzTraP2, band interpolation and search for valleys (33 atoms, 38 bands, 55 irreducible k-points): 2 s on 4 vCPUs (AMD EPYC).", "Together these used 85 vCPU-minutes."]}}